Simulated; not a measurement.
{"material": "amorphous Si₆₃Zn₁₉Ti₁₈ oxide", "nominal_atomic_percent": {"O": 64.41, "Si": 22.42, "Ti": 6.41, "Zn": 6.76}, "how_its_cells_were_made": "The learned potential PET-MAD-S 1.6 cooled 6 melts of about 100 atoms (starting temperature 3800 to 4200 K) at 84 to 91 K/ps, with its pressure corrected to DFT's, to 45% of their starting temperature, and then to 300 K in a few ps. VASP, in r²SCAN+rVV10 without spin, then relaxed each glass's atoms and volume at 0 K. Springs kept the hot anions from pairing. So fast a quench leaves more disorder than a real glass has, and the composition may really crystallise or unmix.", "cell": "Number 5 of 6. One cell's values scatter about the glass's.", "atoms_in_the_cell": {"O": 65, "Si": 22, "Ti": 7, "Zn": 7}, "structure": {"method": "A learned potential's quench, last relaxed in r²SCAN+rVV10 by our DFT code.", "cubic_cell_side_angstrom": 11.12, "positions_angstrom": {"O": [[10.49, 7.31, 7.33], [10.26, 10.08, 9.16], [5.43, 4.99, 10.02], [3.25, 4.69, 3.28], [10.36, 8.12, 11.06], [8.6, 8.72, 6.29], [11.07, 6.0, 9.69], [5.38, 6.19, 2.71], [7.67, 8.69, 10.32], [5.58, 3.53, 3.27], [5.7, 10.0, 8.74], [6.12, 3.96, 7.04], [8.14, 10.79, 7.67], [0.93, 0.41, 4.16], [5.16, 5.38, 5.1], [10.73, 9.6, 3.03], [4.83, 1.09, 2.4], [4.99, 1.62, 5.07], [0.91, 3.2, 4.35], [8.96, 9.9, 1.18], [10.15, 1.23, 7.95], [3.56, 0.08, 8.12], [11.04, 3.46, 9.0], [10.34, 0.97, 2.09], [1.67, 5.94, 7.85], [1.88, 2.65, 2.01], [3.64, 8.51, 7.3], [5.85, 10.55, 0.02], [2.51, 4.33, 6.02], [2.41, 10.1, 9.97], [1.23, 8.13, 9.12], [7.87, 2.72, 8.53], [0.05, 9.36, 5.64], [8.77, 5.44, 3.07], [8.68, 11.04, 5.07], [8.42, 0.67, 10.0], [3.68, 1.29, 10.45], [7.76, 2.26, 5.96], [9.9, 7.22, 4.69], [1.29, 1.24, 9.25], [7.29, 7.43, 4.06], [5.76, 1.45, 7.72], [6.48, 6.55, 7.34], [9.03, 3.07, 10.86], [7.17, 4.8, 1.05], [8.26, 7.24, 1.27], [7.14, 1.41, 3.52], [1.67, 5.33, 1.23], [2.05, 9.1, 3.98], [4.97, 8.13, 10.03], [8.57, 5.31, 9.07], [6.3, 10.3, 5.92], [8.26, 5.4, 5.57], [2.55, 6.94, 5.58], [4.81, 8.16, 4.42], [1.15, 2.31, 6.88], [5.97, 8.76, 2.15], [9.62, 2.29, 4.2], [4.16, 5.71, 7.44], [10.9, 4.5, 6.28], [9.82, 5.25, 0.68], [6.43, 2.35, 10.71], [0.46, 10.36, 0.64], [3.94, 3.78, 0.98], [3.57, 10.45, 5.62]], "Si": [[6.17, 9.3, 10.16], [2.68, 0.51, 9.44], [4.81, 4.94, 3.59], [7.95, 2.23, 10.09], [10.11, 8.18, 5.98], [1.06, 3.62, 5.9], [0.52, 6.84, 8.46], [10.38, 10.52, 1.73], [2.57, 4.2, 1.87], [5.86, 7.66, 3.29], [8.32, 1.44, 4.64], [8.8, 8.48, 0.39], [0.68, 9.9, 4.21], [5.56, 5.39, 6.65], [8.48, 5.64, 1.48], [8.52, 6.43, 4.33], [6.85, 2.56, 7.3], [9.26, 0.14, 8.7], [2.72, 5.79, 6.67], [0.34, 2.13, 8.26], [5.59, 1.93, 3.6], [7.88, 10.17, 6.21]], "Ti": [[0.44, 9.42, 10.19], [9.83, 4.51, 9.94], [0.39, 1.87, 3.25], [3.85, 9.3, 8.78], [4.86, 0.27, 6.33], [5.71, 4.04, 0.26], [3.3, 8.61, 5.25]], "Zn": [[9.48, 3.91, 5.24], [5.63, 10.53, 1.92], [0.32, 6.34, 0.48], [8.37, 6.01, 7.39], [5.44, 6.57, 9.02], [5.49, 0.85, 9.65], [3.46, 1.78, 1.16]]}}, "density": {"method": "The volume that VASP's r²SCAN+rVV10 gave after the learned potential's quench.", "known_error": "It was 4% from the measured density (root mean square) in 45 oxide glasses and dense films.", "g_per_cm3": 2.96}, "thermal_conductivity": {"method": "Calculated by the harmonic theory of Allen and Feldman, in r²SCAN+rVV10 without spin, by our plane-wave PAW DFT code. That relaxed the cell's atoms again at its volume, to 0.003 eV/Å, and found its force constants by perturbation theory, at 500 eV and Γ. They were interpolated to 4×4×4 wavevectors, with the long-ranged forces of the Born charges. A mode's diffusivity sums its couplings to the others by the heat flux, and we gave that sum's delta function a Gaussian's standard deviation of 1.3 meV, which is four spacings of the lower half of the modes. The modes have Bose–Einstein statistics, and the structure is frozen at every temperature. Anharmonicity, the long free paths of sound waves, any electrons' heat and a film's interfaces are left out.", "known_error": "It usually reads low, and it failed its check on films. For about 55 bulk oxide glasses at room temperature, it gave a median 0.8 of the measured value, and 0.65 to 1.1 for eight in ten. About a quarter of those were measured as diffusivities, which we multiplied by our own heat capacities. For 19 oxide and nitride films the median was 0.8 too, but that range was 0.5 to 1.6, and it predicted the changes between one laboratory's films no better than assuming none. In–Zn and In–Ga–Zn oxides read 0.45 to 0.75, and no oxide of Hf or Zr could be checked. Other temperatures are nearly unchecked, and the cold values can be much lower still, as Si₃N₄'s was at 100 K.", "at_300_k_w_per_m_k": 0.757, "along_x_y_and_z_at_300_k_w_per_m_k": [0.776, 0.819, 0.676], "by_temperature_w_per_m_k": {"100 K": 0.401, "150 K": 0.541, "200 K": 0.637, "250 K": 0.706, "300 K": 0.757, "400 K": 0.828, "500 K": 0.872, "600 K": 0.9}}, "dielectric_response": {"method": "Perturbation theory in r²SCAN+rVV10 by our DFT code, on a shifted 2×2×2 mesh, with the ions' part from the harmonic modes at Γ. One soft mode can dominate that part in a cell.", "known_error": "These weren't themselves checked against measurements. In 356 oxide cells both constants were a median 2% above those of a method in VASP, whose static constant erred by about 25% against measured oxides. That one was 1.6 to 1.8 times too high for five of nine films with much La or Zr, and only 0.4 to 0.6 of the four highest measured constants, those of Nb₂O₅, SrTa₂O₆, LaLuO₃ and a bismuth borate.", "electronic_dielectric_constant": 2.81, "static_dielectric_constant": 7.38, "mean_born_charges_e": {"O": -1.81, "Si": 3.42, "Ti": 4.04, "Zn": 2.06}}, "run_times": ["r²SCAN+rVV10 relaxation, perturbation theory with a field and Allen–Feldman sums in our DFT code (101 atoms): 490 s on 16 vCPUs (AMD EPYC)."]}